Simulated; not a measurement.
{"formula": "CsLiSO4", "space_group": "Pnma", "property": "point defect", "of": {"defect": "Cr on Li's site"}, "method": {"name": "r²SCAN supercell at one k-point, searched from several starting structures in PBEsol, corrected for its size, and set against HSE06's band edges", "program": "VASP 6.6.1, with our DFT code for the band edges and the permittivity, and pydefect 0.10.1 for the correction", "known_error": "Twenty-nine levels of Ti to Cu, nearly all in tetrahedral semiconductors, were 0.2 eV from measured ones on average, but both in gaps of over 3.5 eV were 0.8 too high; formation energies were 0.5 eV off for Schottky and Frenkel pairs, nearly all in halides, and a like calculation of neutral oxygen vacancies was 0.8 eV off."}, "notes": ["Only the nearest neighbours are listed, so longer bonds may be left out.", "The remaining notes are on the crystal's structure and ground state.", "The gap in r²SCAN is typically 20 to 30% too narrow, by our tests."], "caution": "Some of these results are doubtful; see the notes after them.", "structure": {"cell": {"a": 8.659, "b": 5.456, "c": 9.567}, "sites": [["Cs", "4c", 0.0034, 0.25, 0.2184], ["Li", "4c", 0.3204, 0.25, 0.9171], ["S", "4c", 0.2091, 0.25, 0.5798], ["O", "4c", 0.0391, 0.25, 0.5783], ["O", "4c", 0.2653, 0.25, 0.7255], ["O", "8d", 0.2316, 0.5291, 0.0071]], "relaxed_in": "r²SCAN", "starting_structure": "a measured one from the Crystallography Open Database"}, "values": {"stable_charges": null, "transition_levels": null, "formation_energy_with_fermi_level_at_valence_band_top_eV": null, "formation_energy_with_fermi_level_in_mid_gap_eV": null}, "ground_state": {"method": "r²SCAN", "program": "our DFT code", "energy_above_hull_meV_per_atom": 0, "magnetic_order": "none"}, "notes_on_the_results": {"notes": ["The perfect crystal gains by a distortion that a defect or a carrier set off in another calculation, so it is probably unstable at 0 K, and these numbers are for the undistorted form.", "Charges from +3 to −3 were calculated, in a supercell of 56 atoms whose images lie 10.2 Å apart. There, at one mean-value k-point, away from Γ, VASP relaxed 43 defect structures with PBEsol, and then, with r²SCAN, the best at each charge that the defect held. A relaxation stops, often at its first step in the second functional, once it is predicted to gain under 4 meV more in the first or 8 meV in the second, and that gain is counted. One that runs out of steps may have up to 50 meV left. The size correction (after Kumagai and Oba) uses a static permittivity taken as 6.2 to 8.7 by axis. In our DFT code's perturbation theory with r²SCAN a polar vibration is imaginary, at 39i cm⁻¹, so the crystal has no static permittivity of its own, and that vibration is taken as real and very soft.", "The band edges are HSE06's, by our DFT code, 7.1 eV apart. Aligned by the mean electrostatic potential, HSE06's valence-band top lies 0.84 eV below r²SCAN's, and its conduction-band bottom 0.18 eV above r²SCAN's, whose gap is 6.11 eV with the supercell's settings. Unless it is said below, a deep level stays put while those edges move, so its depth changes by that edge's shift.", "The defect's levels aren't settled, since at a charge of +2, −1, −2 and −3 the whole cell rearranged. Started from the same rearrangement, the perfect supercell gains nothing that matters in PBEsol, so the rearrangement is the defect's own, and reaches too far for this cell.", "The study goes on without counting those runs of the defect, so none of the numbers below is settled. That leaves no calculated state at a charge of −2 and −3, though one there may be stable. It may lie far lower, so any formation energy below may be far too high, and any charge beyond those that were calculated is a guess. As the Fermi level rises through the gap, the defect's charge goes from +3 to +1, then 0, then −1. (+3/+1) lies 0.97 eV above the valence-band top and 6.15 eV below the conduction-band bottom. It takes more than one electron at once, but there the charge +2 lies 0.10 eV higher, so near that a negative U isn't shown. (+1/0) lies 4.67 eV above the valence-band top and 2.46 eV below the conduction-band bottom. (0/−1) lies 6.16 eV above the valence-band top and 0.97 eV below the conduction-band bottom.", "At a charge of +3, with two unpaired electrons and 90% of the atoms' spin on one Cr, it has 4 O at 1.78 Å, where Li had 4 O at 1.90 Å, and 3 O atoms have moved 0.7 to 0.9 Å off their sites. At a charge of +1, with four unpaired electrons and 98% of the atoms' spin on one Cr, it has 5 O at 1.97 to 2.30 Å, where Li had 4 O at 1.90 Å, and lies 0.6 Å off the site, and 4 O atoms have moved 0.6 to 0.7 Å off their sites. At a charge of 0, with five unpaired electrons and 97% of the atoms' spin on one Cr, it has 4 O at 2.06 to 2.29 Å, where Li had 4 O at 1.90 Å, and lies 0.5 Å off the site, and 4 O atoms have moved 0.6 to 0.8 Å off their sites. At a charge of −1, with two unpaired electrons and 92% of the atoms' spin on one Cr, it has 1 O at 1.71 Å, where Li had 4 O at 1.90 Å (of which 3 O are now 2.11 to 2.84 Å away), and lies 0.8 Å off the site, and one O atom has moved 2.2 Å off its site.", "Formation energy, not settled: 2.52 eV with the Fermi level in mid-gap (−2.99 eV at the valence-band top and 2.66 eV at the conduction-band bottom), under the conditions of growth that favour the defect most, with chemical potentials, counted from the elements at 0 K, of −3.05 eV for Cr and −3.21 eV for Li, in equilibrium with elemental S, solid Cs₂SO₄ from the Materials Project, solid Cr₂O₃ from the Materials Project and solid CsCr(SO₄)₂ (structure by analogy). Where the energy is below zero, the defect would form until it had moved the Fermi level.", "At a charge of 0 the defect can capture a hole from the valence-band top, which frees 4.67 eV. Its luminescence isn't settled, since its levels aren't, so these numbers are only for information. The atoms then move, by 12.0 amu^½ Å in mass-weighted distance, and give 1.96 eV to phonons, so the emission peaks at 2.71 eV. Of that relaxation, 0.58 eV is the correction for the cell's size, mostly for the ions' polarisation beyond it. The motion and its forces are only those within the cell. By the forces that set off that motion, the phonons' mean energy is 51 meV, and so the Huang–Rhys factor is 38. That makes the band 0.75 eV wide at half its height in the cold, and 0.86 eV at 300 K. The two states' parabolas cross 0.94 eV up, which is the classical barrier to capture without light. Any error in HSE06's gap passes into these energies.", "At a charge of +3, +2, +1, −1, −2 and −3 at least one starting structure didn't settle, or rearranged the whole cell, and is left out. Where Cr has a partly filled d or f shell, its levels are less sure, since r²SCAN misplaces such a shell.", "These further numbers aren't settled. States at a charge of +2, −1, −2 and −3 aren't counted, since the whole cell rearranged. If they are counted, then by r²SCAN's own states, at +3, +2, +1, 0, −1, −2 and −3, (+3/+2) lies 0.05 eV above the valence-band top, (+2/+1) lies 1.89 eV above the valence-band top, (0/−1) lies 1.69 eV below the conduction-band bottom, (−1/−3) lies 0.58 eV below the conduction-band bottom and the uncounted state at a charge of −2 misses being stable by 1.39 eV.", "Another form of this crystal is 1 meV per atom lower, so this one may be unstable to a distortion that this supercell can't hold."]}, "run_times": {"this_property": ["Our DFT code, r²SCAN single point (28 atoms, 24 k-points): 15 s on 4 vCPUs (AMD EPYC).", "Our DFT code, HSE06 single point (28 atoms, 18 k-points): 75 s on 16 vCPUs (AMD EPYC).", "Our DFT code, r²SCAN single point with band energies (28 atoms, 54 k-points, bands at 4 k-points): 20 s on 4 vCPUs (AMD EPYC).", "Our DFT code, r²SCAN DFPT Γ-point phonons, permittivity and Born charges with their ground state (28 atoms, 24 k-points, further k-points of its own for the field's response): 76 s on 16 vCPUs (AMD EPYC).", "pydefect, finite-size charge corrections, 45 runs: 1 to 3 s each on 4 vCPUs, summing to 1.8 min.", "Its runs, timed or not, include those on the perfect crystal, and any on an element, but not those behind its hull of competing phases."]}}